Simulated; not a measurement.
{"formula": "Sr2CdAs2", "space_group": "Cmc2_1", "property": "surface energy and band edges", "of": {"face": "(1 0 0)", "termination": "Sr2CdAs2, with Sr2CdAs2 at 2.22 Å beneath it as cut"}, "method": {"name": "r²SCAN+rVV10 on a slab, with HSE06 for the band edges that are marked so", "program": "dft", "known_error": "In our tests on ten faces, ionisation energies were on average 0.4 eV off in HSE06 and 0.8 in r²SCAN, and up to 1.1 and 1.7 too low (MgO), and seven faces' affinities 0.3 and 0.4 eV off on average, and up to 0.9 and 1.2; the surface energy is untested."}, "notes": ["The band edges are the crystal's own, and leave out the face's states in the gap.", "The cut breaks 12.5 Sr–As (3.11 to 3.27 Å) and 3.1 Cd–As (2.69 Å) bonds per nm², besides 3.1 Sr–Cd (3.34 Å) contacts, for the two new faces together.", "The slab is bare and stoichiometric. A learned potential (PET-OMat) chose its cut and starting positions, from which r²SCAN+rVV10 relaxed it, with its middle held. A reconstruction may have been missed."], "caution": "The crystal's structure or ground state is in some doubt; see the notes after the results.", "values": {"surface_energy_J_per_m2": 1.07, "ionisation_energy_eV": 3.99, "electron_affinity_eV": 3.01, "ionisation_energy_hse06_eV": 4.1, "electron_affinity_hse06_eV": 2.85, "gap_at_face_eV": 0.84, "empty_surface_states_below_conduction_bottom_eV": 0.14, "tensile_surface_stress_averaged_over_directions_N_per_m": 0.0, "outer_atoms_move_out_from_slab_middle_A": {"Sr": {"least": -0.21, "greatest": -0.1}, "As": {"least": -0.06, "greatest": 0.2}, "Cd": 0.01}}, "structure": {"cell": {"a": 4.446, "b": 16.887, "c": 7.595}, "sites": [["Sr", "4a", 0, 0.0344, 0], ["Sr", "4a", 0, 0.203, 0.3416], ["Cd", "4a", 0, 0.4044, 0.1565], ["As", "4a", 0, 0.1752, 0.7485], ["As", "4a", 0, 0.437, 0.7938]], "relaxed_in": "r²SCAN+rVV10", "starting_structure": "a measured one from the Crystallography Open Database", "slab": {"atoms": 80, "thickness_A": 17.8, "surface_cell": {"a": 7.59, "b": 16.89, "gamma": 90.0}}}, "ground_state": {"method": "r²SCAN+rVV10", "program": "dft", "energy_above_hull_meV_per_atom": 0, "magnetic_order": "none"}, "notes_on_the_results": {"notes": ["The remaining notes are on the crystal's structure and ground state.", "At its size, the gap in r²SCAN+rVV10 is typically 20 to 40% too narrow, by our tests, and can be under half the real one."]}, "run_times": {"this_property": ["The learned potential PET-OMat, first guess at the structure, which DFT may not use (10 atoms): 10 s on 4 vCPUs (AMD EPYC).", "The learned potential PET-OMat, screening and relaxations of candidate slabs, 4 runs (at most 128 atoms): from 28 s (1 face) to 4.8 min (13 faces) on 16 vCPUs, summing to 6.6 min.", "r²SCAN+rVV10 relaxation in a fixed cell (30 atoms, 9 k-points, cell with vacuum, 6 steps): 96 s on 4 vCPUs (AMD EPYC 9R45).", "r²SCAN+rVV10 single point, 4 runs: from 17 s (10 atoms, 112 k-points) to 1.9 min (30 atoms, 12 k-points, cell with vacuum) on 4 vCPUs, summing to 4.3 min.", "r²SCAN+rVV10 relaxation in a fixed cell, 5 runs (cell with vacuum): from 34 s (20 atoms, 15 k-points, 5 steps) to 2.3 min (80 atoms, 6 k-points, 5 steps) on 16 vCPUs, summing to 5.8 min.", "r²SCAN+rVV10 single point, 14 runs: from 14 s (30 atoms, 6 k-points, cell with vacuum) to 9.4 min (60 atoms, 49 k-points, cell with vacuum) on 16 vCPUs, summing to 27 min.", "r²SCAN+rVV10 single point, 2 runs: 40 s (10 atoms, 140 k-points) and 53 s (20 atoms, 12 k-points, cell with vacuum) on 4 vCPUs (Intel Xeon).", "r²SCAN+rVV10 single point with band energies, 3 runs (cell with vacuum): from 1.9 min (30 atoms, 28 k-points, bands at 26 k-points) to 4.7 min (80 atoms, 8 k-points, bands at 14 k-points) on 16 vCPUs (Intel Xeon), summing to 8.7 min.", "r²SCAN+rVV10 single point with band energies, 2 runs (10 atoms, bands at 1 k-point): 20 s (48 k-points) and 27 s (80 k-points) on 4 vCPUs (Intel Xeon).", "HSE06 single point (10 atoms, 48 k-points): 22 s on 16 vCPUs (AMD EPYC).", "HSE06 single point, 3 runs (cell with vacuum): from 83 s (20 atoms, 12 k-points) to 5.1 min (50 atoms, 3 k-points) on 16 vCPUs (Intel Xeon), summing to 10 min.", "Together these used 16 vCPU-hours.", "These runs were for 5 cuts of its faces together."]}}